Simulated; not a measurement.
{"formula": "Rb3LiPb4", "space_group": "Cmcm", "property": "relaxed structure and formation energy", "method": {"name": "r²SCAN", "program": "our DFT code", "known_error": "On alloys and other crystals with few anions or none in our tests, it missed measured formation enthalpies by 0.05 eV per atom and volumes by 1.5% on average. Its competing phases and elements may have used any of our builds. Put on one zero, their energies agreed within 0.13 meV per atom in nine of ten, but about one magnetic run in fifty ended in another state."}, "notes": ["A learned potential took the relaxation's first steps, and DFT finished it. No distortion of lower symmetry was looked for, except any that an order of spins or orbitals brings, so the crystal may be unstable against one.", "The values with spin–orbit coupling rest on a further run, with no atom moved. All the others leave it out. In our tests on six compounds, our DFT code and VASP differed by 0.01 eV per atom on average in the coupling's effect on the formation energy.", "The hull is built from a list of measured and predicted phases of these elements, in the same method. Most of those were relaxed by a learned potential and then loosely by DFT, which in a few left the potential's cell as it was.", "Without spin–orbit coupling, which lowers free atoms of Tl, Pb, Bi and Po, the cohesive energy is too high.", "A label such as Rb1 counts that element's sites, in the structure's order.", "The formation energy is relative to bcc Rb, bcc Li and fcc Pb.", "Our list of phases has no other structure of this formula, so none was compared.", "The relaxed crystal is itself among the listed phases, one from the Materials Project.", "Without spin–orbit coupling, the gap in r²SCAN of a compound of Pb, Bi or Po can be far wider than the real one, as it is in PbTe and Bi₂Te₃."], "caution": "Some of these results are doubtful; see the notes after them.", "values": {"formation_energy_eV_per_atom": -0.373, "energy_above_hull_meV_per_atom": 0, "cohesive_energy_eV_per_atom": 2.26, "band_gap_eV": 0.55, "gap_is_direct": false, "least_direct_gap_eV": 0.83, "density_g_per_cm3": 5.72, "volume_Å3_per_atom": 39.61, "magnetic_order": "none", "formation_energy_with_spin_orbit_eV_per_atom": -0.397, "band_gap_with_spin_orbit_eV": 0.61, "least_direct_gap_with_spin_orbit_eV": 0.72, "dimensions_of_bonding": 3, "is_polar": false, "nearest_neighbours_Å": {"Li–Pb": 2.97, "Pb–Pb": 3.05, "Rb–Pb": 3.67}, "neighbours": {"Rb1": "10 Pb at 3.91 to 4.50 Å, 6 Rb (2 at 4.12 and 4 at 4.61 Å) and 2 Li at 4.53 Å", "Rb2": "7 Pb at 3.67 to 4.05 Å, 5 Rb at 3.83 to 4.61 Å and 2 Li at 4.10 Å", "Li": "6 Pb (2 at 2.97 and 4 at 3.15 Å) and 4 Rb at 4.10 Å", "Pb1": "1 Li at 2.97 Å, 3 Pb (1 at 3.05 and 2 at 3.11 Å) and 6 Rb at 3.67 to 4.33 Å", "Pb2": "3 Pb (2 at 3.11 and 1 at 3.17 Å), 2 Li at 3.15 Å and 6 Rb (4 at 3.85 to 3.95 and 2 at 4.49 to 4.50 Å) [1 more Pb at 4.07 Å]"}, "lowest_mixture_of_other_formulas": [{"formula": "RbPb", "space_group": "I4_1/acd", "share_of_atoms": 0.627, "formation_energy_eV_per_atom": -0.366, "structure_is_from": "the Materials Project"}, {"formula": "Rb4Pb9", "space_group": "P2_1/m", "share_of_atoms": 0.2, "formation_energy_eV_per_atom": -0.284, "structure_is_from": "the Materials Project"}, {"formula": "Li13Pb5", "space_group": "P-3m1", "share_of_atoms": 0.173, "formation_energy_eV_per_atom": -0.393, "structure_is_by_analogy": true}], "energy_above_that_mixture_meV_per_atom": -19}, "structure": {"cell": {"a": 7.242, "b": 16.422, "c": 10.658}, "sites": [["Rb", "4c", 0, 0.2227, 0.25], ["Rb", "8f", 0, 0.3868, 0.5428], ["Li", "4a", 0, 0, 0], ["Pb", "8f", 0, 0.1671, 0.6069], ["Pb", "8g", 0.219, 0.9663, 0.25]], "relaxed_in": "r²SCAN", "before_relaxation": {"source": "a calculated one from the Materials Project", "space_group": "Cmcm", "cell": {"a": 7.277, "b": 16.433, "c": 10.658}, "sites": [["Rb", "4c", 0, 0.2262, 0.25], ["Rb", "8f", 0, 0.3872, 0.5438], ["Li", "4a", 0, 0, 0], ["Pb", "8f", 0, 0.1673, 0.6068], ["Pb", "8g", 0.217, 0.9664, 0.25]]}}, "notes_on_the_results": {"notes": ["With a gap as narrow as this crystal's, r²SCAN can put the wrong valley lowest, as it does in Ge.", "No moments survive from a start with parallel spins.", "The band gap is indirect, from the zone-boundary point k = (0.5, 0.5, 0) to a point near k = (0, 1, 0.33). The least direct gap lies at the zone-boundary point k = (0.5, 0.5, 0). Here k is in the reciprocal axes of the conventional cell."]}, "run_times": {"relaxation_and_ground_state": ["The learned potential PET-MAD, first guess at the structure, which DFT may not use (16 atoms): 13 s on 4 vCPUs (AMD EPYC).", "Our DFT code, r²SCAN single point, 2 runs (16 atoms, 24 k-points): 22 s and 43 s (spin-polarised) on 4 vCPUs (Intel Xeon).", "Our DFT code, r²SCAN relaxation, 2 runs (16 atoms, 6 steps): 10 s (72 k-points) and 12 s (45 k-points) on 16 vCPUs (AMD EPYC).", "Our DFT code, r²SCAN single point with band energies, 2 runs (16 atoms, 45 k-points): 8 s (bands at 22 k-points) and 12 s (bands at 47 k-points) on 16 vCPUs (AMD EPYC).", "Our DFT code, r²SCAN+SOC single point with band energies (16 atoms, 24 k-points, bands at 12 k-points): 15 s on 16 vCPUs (AMD EPYC).", "Together these used 20 vCPU-minutes."]}}